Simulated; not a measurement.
{"property": "energy of a planar fault", "host": "CdS", "host_structure": "zinc-blende", "fault": "twin lamella three spacings thick on (1 1 1)", "series": ["The twin lamella three spacings thick on (1 1 1) in zinc-blende crystals", "Planar faults in zinc-blende CdS"], "definition": "The energy is the excess over the perfect crystal, for each unit of the fault's area. The energy is the whole inclusion's, with both its faces. A negative energy means that the faulted crystal lies below the perfect one.", "method": "r²SCAN, with plane waves and PAW, in a periodic cell of 30 atoms with no vacuum, and one fault in its 51 Å. The stacking defines the structure, so none was searched for. The atoms and the cell relaxed along the normal, keeping the threefold symmetry. The plane waves faded out smoothly about a cutoff of 390 eV, with Gaussian smearing of 0.01 eV, and energies are taken to zero width. It was relaxed on 7×7×1 k-points, and its energy is on 11×11×1. The DFT code's search for lower electronic states ran on each final structure, and included magnetic ones. HSE06, PBEsol and LDA repeated it as single points on r²SCAN's structures, at 300, 300 and 300 eV. The structures were scaled by 0.991 for PBEsol and 0.980 for LDA, which brings the pure host to that functional's own volume. HSE06 took the coarser mesh, and its energies add r²SCAN's change from that to the finer one. TASK gave band edges alone. There is no spin–orbit coupling, and no vibration or temperature. Neighbours are listed out to 3.10 Å, or to 1.22 times the nearest one's distance if that is more.", "known_errors": "Against measured intrinsic, I2 and single Shockley faults in 20 semiconductors, the median error was 10% (6 mJ/m²) in r²SCAN, 11% in HSE06, 18% in PBEsol and 29% in LDA. r²SCAN missed by a factor of 1.7 to 4.6 in ZnO, where it was low, and in GaN, InN, BeO, ZnS and ZnSe, where it was high. Other stackings' energies weren't checked. Cells half as long again moved 14 faults' energies by 1.2 mJ/m² (0.5%) on average, and at most by 9 (2.5%).", "fault_energy_mJ_per_m2": {"r2SCAN": -11.6, "HSE06": -11.4, "PBEsol": -7.0, "LDA": -4.6}, "agreement": "The methods agree on the sign. They span 7, or 81% of their mean size.", "band_edges": {"about": "These are one-electron levels of the repeated cell, with no exciton. Each shift is from the perfect crystal's edge, aligned by the atoms' potentials midway between faults, and a narrowing over the gap means that the bands overlap. r²SCAN looked for the edges at the crystal's valleys and along lines of the plane's zone, and the other functionals took its best k-points, which are in the cell's first two reciprocal vectors. A share is a level's within 8 Å of a fault's middle, where 33% of the atoms lie. A level that the fault binds weakly or repels depends on the faults' spacing, and on the field that their steps of potential leave between them. A shift away from the gap comes from the repetition, and a lone fault has none. Against 12 measured falls of an exciton's energy at stacking faults, HSE06's narrowing had a median error of 23% (0.03 eV). It was within 15% for six of seven faults in 4H-SiC and 78% too large for the (4,1) fault, and 31 to 52% too small in GaN, ZnO and GaAs. Other boundaries' levels weren't checked. Cells half as long again moved five narrowings by 0.02 eV (14%) on average, and more than doubled 3C-SiC's, which is polar.", "HSE06": {"perfect_gap_eV": 2.108, "narrowing_eV": -0.005, "last_filled_level": {"shift_eV": 0.005, "share_near_a_fault": 0.33, "k_in_the_plane": [0.0, 0.0]}, "first_empty_level": {"shift_eV": 0.01, "share_near_a_fault": 0.29, "k_in_the_plane": [0.0, 0.0]}}, "r2SCAN": {"perfect_gap_eV": 1.55, "narrowing_eV": -0.005, "last_filled_level": {"shift_eV": 0.005, "share_near_a_fault": 0.34, "k_in_the_plane": [0.0, 0.0]}, "first_empty_level": {"shift_eV": 0.01, "share_near_a_fault": 0.3, "k_in_the_plane": [0.0, 0.0]}}, "TASK": {"perfect_gap_eV": 2.653, "narrowing_eV": -0.005, "last_filled_level": {"shift_eV": 0.007, "share_near_a_fault": 0.33, "k_in_the_plane": [0.0, 0.0]}, "first_empty_level": {"shift_eV": 0.012, "share_near_a_fault": 0.27, "k_in_the_plane": [0.0, 0.0]}}, "agreement_on_the_narrowing": "Every method is within 0.01 of zero."}, "rise_in_an_electron's_potential_energy_across_the_fault_towards_the_cation_face_eV": {"r2SCAN": 0.075, "HSE06": 0.078, "PBEsol": 0.066, "LDA": 0.059}, "at_the_fault_r2SCAN": {"energy_for_each_cell_of_the_plane_meV": -10.9, "area_of_that_cell_ang2": 14.96, "on_the_coarser_mesh_mJ_per_m2": -11.7, "expansion_along_the_normal_ang": -0.009, "before_relaxing_mJ_per_m2": -11.6, "layers_by_cubic_or_hexagonal_stacking": "cccccchcchccccc", "nearest_inequivalent_atoms": [{"element": "S", "height_ang": -3.82, "stacking": "hexagonal", "neighbours_ang": "4 Cd at 2.544", "bader_charge_e": -0.94}, {"element": "Cd", "height_ang": -2.97, "stacking": "cubic", "neighbours_ang": "4 S at 2.544", "bader_charge_e": 0.94}, {"element": "S", "height_ang": -0.43, "stacking": "cubic", "neighbours_ang": "4 Cd at 2.545", "bader_charge_e": -0.94}, {"element": "Cd", "height_ang": 0.42, "stacking": "cubic", "neighbours_ang": "4 S at 2.545", "bader_charge_e": 0.94}, {"element": "S", "height_ang": 2.97, "stacking": "cubic", "neighbours_ang": "4 Cd at 2.545", "bader_charge_e": -0.94}, {"element": "Cd", "height_ang": 3.82, "stacking": "hexagonal", "neighbours_ang": "4 S at 2.545", "bader_charge_e": 0.94}]}, "perfect_crystal_r2SCAN": {"space_group": "F-43m (216)", "unstrained_cell_to_which_the_indices_refer": {"a_ang": 5.878, "b_ang": 5.878, "c_ang": 5.878, "alpha": 90.0, "beta": 90.0, "gamma": 90.0}, "bulk_modulus_at_fixed_shape_and_sites_GPa": 61, "unstrained_gap_eV": 1.55, "atoms": [{"element": "S", "neighbours_ang": "4 Cd at 2.545", "bader_charge_e": -0.94}, {"element": "Cd", "neighbours_ang": "4 S at 2.545", "bader_charge_e": 0.94}]}, "structure_r2SCAN": {"space_group": "P3m1 (156)", "cell_ang": [[4.156, 0.0, 0.0], [2.078, 3.599, 0.0], [0.0, 0.0, 50.892]], "atoms_ang": ["Cd 0.000 0.000 0.003", "S 0.000 0.000 2.549", "Cd 4.156 2.400 3.397", "S 4.156 2.400 5.942", "Cd 2.078 1.200 6.790", "S 2.078 1.200 9.336", "Cd 0.000 0.000 10.183", "S 0.000 0.000 12.729", "Cd 4.156 2.400 13.577", "S 4.156 2.400 16.122", "Cd 2.078 1.200 16.970", "S 2.078 1.200 19.515", "Cd 0.000 0.000 20.364", "S 0.000 0.000 22.909", "Cd 2.078 1.200 23.753", "S 2.078 1.200 26.299", "Cd 4.156 2.400 27.146", "S 4.156 2.400 29.692", "Cd 0.000 0.000 30.541", "S 0.000 0.000 33.086", "Cd 4.156 2.400 33.929", "S 4.156 2.400 36.475", "Cd 2.078 1.200 37.323", "S 2.078 1.200 39.868", "Cd 0.000 0.000 40.716", "S 0.000 0.000 43.262", "Cd 4.156 2.400 44.109", "S 4.156 2.400 46.655", "Cd 2.078 1.200 47.503", "S 2.078 1.200 50.048"]}, "run_times": ["r²SCAN relaxation of the perfect crystal, in the DFT code (2 atoms): 7 s on 8 vCPUs (AMD EPYC).", "r²SCAN relaxation of a fault, with single points of it and of the perfect crystal, in the DFT code (30 atoms): 107 s on 16 vCPUs (AMD EPYC).", "HSE06 single points on r²SCAN's structures, in the DFT code (30 atoms): 1,059 s on 16 vCPUs (Intel Xeon).", "PBEsol search for the perfect crystal's volume, in the DFT code (2 atoms): 15 s on 8 vCPUs (Intel Xeon).", "PBEsol single points on r²SCAN's structures, in the DFT code (30 atoms): 44 s on 16 vCPUs (AMD EPYC).", "LDA search for the perfect crystal's volume, in the DFT code (2 atoms): 14 s on 8 vCPUs (Intel Xeon).", "LDA single points on r²SCAN's structures, in the DFT code (30 atoms): 29 s on 16 vCPUs (AMD EPYC).", "TASK single points on r²SCAN's structures, in the DFT code (30 atoms): 244 s on 16 vCPUs (Intel Xeon)."]}